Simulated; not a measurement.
{"formula": "Ca4AsCl5", "space_group": "C2/m", "property": "band gap", "method": {"name": "HSE06, without phonons or spin–orbit coupling, but for the values that name the coupling", "program": "dft", "known_error": "In our tests on 150 semiconductors to which it gave 1 to 4 eV, HSE06 missed the measured gap by 0.3 eV on average, and was up to about 1 eV too narrow in ionic ones."}, "notes": ["Coordinates of k are in the reciprocal axes of the conventional cell."], "values": {"band_gap_eV": 2.55, "gap_type": "indirect", "valence_top_at": "Γ", "conduction_bottom_at": "zone-boundary point k = (1, 0, 0)", "least_direct_gap_eV": 2.58, "least_direct_gap_at": "zone-boundary point k = (1, 0, 0)", "band_gap_with_spin_orbit_eV": 2.55}, "structure": {"cell": {"a": 17.493, "b": 4.122, "c": 7.959, "beta": 107.62}, "sites": [["Ca", "4i", 0.1708, 0, 0.1241], ["Ca", "4i", 0.497, 0, 0.751], ["As", "2a", 0, 0, 0], ["Cl", "2c", 0, 0, 0.5], ["Cl", "4i", 0.3313, 0, 0.1284], ["Cl", "4i", 0.3296, 0, 0.6508]], "relaxed_in": "r²SCAN+rVV10", "starting_structure": "a calculated one from the Alexandria database"}, "ground_state": {"method": "r²SCAN+rVV10", "program": "dft", "energy_above_hull_meV_per_atom": 21, "band_gap_eV": 2.01, "magnetic_order": "none"}, "notes_on_the_results": {"notes": ["Spin–orbit coupling doesn't change the gap in r²SCAN on this structure, and so is taken not to change HSE06's."]}, "run_times": {"this_property": ["HSE06 single point with band energies (10 atoms, 36 k-points, bands at 3 k-points): 18 s on 16 vCPUs (Intel Xeon).", "r²SCAN single point, 2 runs (10 atoms): 14 s (36 k-points) and 30 s (160 k-points) on 4 vCPUs (Intel Xeon).", "r²SCAN single point with band energies (10 atoms, 36 k-points, bands at 85 k-points): 7 s on 16 vCPUs (AMD EPYC).", "r²SCAN single point with band energies (10 atoms, 36 k-points, bands at 10 k-points): 19 s on 4 vCPUs (Intel Xeon).", "r²SCAN+SOC single point with band energies (10 atoms, 36 k-points, with a search for the band edges over many further k-points): 11 s on 16 vCPUs (Intel Xeon).", "Together these used 14 vCPU-minutes.", "Of these, the runs added for a study of the band edges with spin–orbit coupling (methods run: r²SCAN, r²SCAN+SOC) used 9.0 vCPU-minutes.", "A calculation may also rest on runs that weren't added for it."]}}